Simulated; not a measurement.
{"material": "amorphous SiO₂/largely crystalline HfO₂ with an oxide layer of 50% Li and 50% Sn, at 3.6×10¹⁴ cations/cm²", "family": "thinner and thicker dipole layers between amorphous silica and largely crystalline hafnia", "design": {"dopant": "Sn", "codopant": "Li", "share": 50, "cations": 4}, "added_cations_1e14_per_cm2": {"Li": 1.81, "Sn": 1.81}, "method": "Learned potentials made this structure. NEP89 quenched the two films, and PET-MAD relaxed them, and then, with every mass set to 25 u, melted the middle of the stack at 5000 K, held it at 3200 K for 4.5 ps, cooled it to 1400 K in 9 ps and then to 100 K, and relaxed it. r²SCAN at 500 eV (PAW, Γ point, dipole correction) then relaxed it for up to 12 steps, towards 0.12 eV/Å. Atoms tagged 0 stayed where the potentials put them, and those tagged 2 moved as one body. The undoped stacks' and crystalline oxides' values were calculated beforehand in the DFT code, with the same PAW files. A threshold shift is the vacuum step of a blank, which is the same stack with a layer of HfO₂, less this stack's. The blank's layer has as many cations as this one. What HSE06 adds to the blank is taken from a blank with eight. No cell was tested for whether bonds still join the silica to the hafnia.", "check_against_measurements": "At this dose the method failed its check. With La, Al and Y, mean shifts from the blank were 0.165 V off, where predicting no shift gives 0.166, though the three came out in the measured order. From the stack with no layer, which wasn't the check's zero, they were 0.05 V off. The measured values were interpolated or scaled from other doses, and the other elements and quantities are unchecked at this one. No measured shift was compared for Li. No measured shift was compared for Sn.", "limits": "There is no silicon channel, gate metal or fixed charge, and the layer was put at the interface by hand. The potentials have no explicit long-range electrostatics. PET-MAD's energies favour large dipoles more than r²SCAN's do, so it probably exaggerates differences between layers. The slab's free faces can set its gap. The melt's height is fixed by an assumed volume for each oxide, which the added thickness mostly repeats.", "note": "This is one small glass. Its step scatters from glass to glass by 0.6 to 1.2 V, depending on the layer, so only the mean of many is a prediction. A state's shares are as the DFT code divides it among the atoms, and another division would give other shares.", "zero_of_the_shifts": "The blank only adds HfO₂ to HfO₂, which should shift nothing, yet its vacuum step lies 0.21 ± 0.05 V from that of the stack with no layer, for an unknown cause. So the zero of these shifts is unsure by about that much, and those from the blank were mostly more negative than the measured ones.", "threshold_shift_of_all_cells_V": {"mean": -0.306, "standard_error": 0.077, "cells": 124, "mean_from_the_stack_with_no_layer": -0.094}, "r2SCAN": {"vacuum_step_hafnia_less_silica_eV": -1.758, "slab_gap_eV": 3.633, "highest_filled_state_shares": {"Si": 0.0, "O": 0.94, "Hf": 0.05, "Li": 0.01, "Sn": 0.0}, "lowest_empty_state_shares": {"Si": 0.02, "O": 0.55, "Hf": 0.18, "Li": 0.01, "Sn": 0.23}, "threshold_shift_V": 0.42, "largest_force_left_eV_per_angstrom": 0.845, "dopants": {"Li": {"effective_coordination_number": 3.16, "oxygen_bond_angstrom": 1.934, "share_of_its_oxygens_on_Si": 0.33, "share_of_its_oxygens_on_Hf": 1.0}, "Sn": {"effective_coordination_number": 4.97, "oxygen_bond_angstrom": 2.038, "share_of_its_oxygens_on_Si": 0.45, "share_of_its_oxygens_on_Hf": 0.73}}, "Si_O_Si_bridges": 41, "oxygens_on_one_Si": 14, "O_O_bonds": 0}, "structure_from_the_learned_potentials": {"cell_angstrom": [10.5, 10.5, 28.0], "elements": "Si O O O O Si Si O O O Si O Si O O Si Si O Si Si O O O O O O O Si O O Si O O O O O O O Si O Si Si O O Si O Si O O O O Si O O O O Si O O O Si O O Si O O Si O O Si Si Si O O O O Hf O O Hf Hf O O O O O Hf O O O O O Hf O O O Hf O O O O O O Hf O O Hf Hf Hf O O O O O Hf O O Hf Hf Hf O O Hf O O Hf O O O O Hf Hf O O Hf O Hf O Hf Hf O Hf Hf O O O O O O Li Sn Sn Li", "tags": "111110100100100011010101010011010011110010011010100100100001111001011011112111211211121112121122212211112122121221111112222221212122112222122222111111111", "positions_angstrom": [[7.315, 7.161, 14.759], [0.726, 1.504, 11.584], [1.538, 9.598, 12.601], [9.381, 8.299, 17.511], [0.163, 2.637, 18.697], [1.683, 9.349, 6.188], [9.221, 6.733, 9.905], [3.358, 4.165, 8.784], [4.925, 0.256, 5.946], [8.467, 7.845, 10.799], [9.61, 0.079, 6.372], [5.833, 0.377, 8.413], [4.992, 3.449, 14.138], [0.012, 7.313, 9.064], [5.95, 8.423, 5.616], [5.747, 9.278, 8.682], [7.785, 1.908, 10.286], [0.846, 4.5, 12.884], [7.364, 8.308, 6.46], [4.615, 1.809, 11.406], [2.105, 6.207, 8.032], [9.711, 2.396, 13.363], [8.967, 1.576, 6.194], [7.781, 6.029, 15.865], [4.511, 8.769, 7.737], [6.162, 6.735, 11.406], [7.072, 8.589, 8.044], [4.584, 9.181, 6.143], [8.728, 3.045, 11.048], [2.506, 5.439, 16.258], [1.116, 0.447, 8.493], [0.365, 8.867, 14.79], [8.209, 4.13, 6.885], [3.106, 8.949, 5.465], [8.054, 6.928, 13.324], [0.554, 7.15, 12.444], [6.194, 1.739, 10.79], [5.335, 8.809, 10.136], [8.014, 2.541, 7.117], [8.266, 6.064, 8.785], [7.384, 7.665, 12.003], [0.682, 6.831, 7.66], [0.907, 7.991, 6.582], [3.397, 0.673, 11.923], [4.775, 7.456, 10.918], [1.533, 2.036, 8.478], [9.641, 1.884, 11.813], [8.243, 2.182, 8.688], [1.702, 5.324, 10.615], [2.145, 10.183, 7.5], [6.48, 2.259, 6.709], [1.817, 0.272, 11.493], [10.131, 0.107, 7.93], [10.202, 5.732, 7.004], [8.693, 0.722, 11.072], [7.892, 6.78, 6.291], [8.597, 5.654, 7.235], [3.987, 2.076, 7.518], [8.492, 9.428, 6.053], [9.711, 5.591, 10.945], [0.597, 5.657, 11.761], [3.874, 6.487, 9.978], [6.523, 3.509, 14.688], [5.31, 1.259, 7.15], [0.48, 10.253, 5.494], [3.725, 2.156, 10.113], [3.064, 2.584, 8.716], [1.544, 10.316, 9.951], [4.024, 8.08, 12.22], [2.675, 5.5, 9.351], [1.179, 8.259, 13.504], [0.53, 3.203, 13.896], [3.602, 0.076, 18.863], [7.268, 5.306, 18.741], [1.978, 9.244, 20.721], [5.01, 0.591, 13.911], [0.352, 9.456, 16.746], [7.541, 8.635, 15.382], [8.977, 9.244, 20.72], [3.21, 0.933, 14.774], [5.45, 1.203, 18.458], [3.729, 8.917, 22.534], [4.286, 4.888, 14.102], [3.767, 5.224, 18.854], [0.387, 0.07, 18.701], [1.974, 1.271, 20.52], [3.623, 9.132, 17.287], [0.199, 4.097, 15.211], [5.362, 5.032, 16.796], [5.478, 3.992, 20.72], [7.338, 0.226, 18.917], [8.978, 3.996, 20.723], [5.296, 6.606, 18.394], [3.627, 9.324, 15.046], [3.727, 1.225, 22.474], [0.227, 6.477, 22.484], [3.729, 10.356, 21.003], [6.813, 2.503, 17.774], [7.228, 6.476, 22.479], [1.979, 3.995, 20.718], [5.703, 7.259, 14.336], [3.971, 7.986, 18.914], [5.543, 10.237, 17.065], [7.484, 9.452, 17.156], [0.23, 3.666, 22.533], [1.739, 2.137, 14.1], [5.477, 7.771, 22.11], [0.227, 10.358, 21.004], [8.866, 1.681, 18.327], [7.226, 3.666, 22.535], [10.434, 5.598, 18.518], [0.227, 8.919, 22.533], [8.975, 1.272, 20.523], [1.78, 8.288, 17.34], [7.143, 4.146, 16.446], [9.013, 0.345, 16.846], [3.906, 2.492, 18.444], [3.644, 4.051, 17.182], [0.301, 4.091, 17.218], [8.977, 7.772, 22.11], [8.979, 6.523, 20.526], [3.729, 6.475, 22.482], [5.477, 2.52, 22.109], [5.475, 1.271, 20.523], [0.227, 1.225, 22.476], [1.947, 1.439, 18.417], [7.226, 8.917, 22.534], [2.207, 0.34, 16.594], [5.475, 6.519, 20.526], [4.664, 7.487, 16.654], [8.978, 2.52, 22.109], [1.977, 7.773, 22.113], [1.918, 2.956, 17.029], [7.009, 7.878, 18.354], [0.228, 5.11, 21.011], [5.479, 9.242, 20.718], [3.729, 5.109, 21.008], [7.228, 1.224, 22.48], [3.848, 6.534, 15.072], [7.228, 5.107, 21.008], [1.976, 6.523, 20.529], [1.978, 2.52, 22.106], [7.229, 10.358, 21.006], [3.728, 3.666, 22.534], [6.812, 9.093, 12.511], [2.244, 7.215, 14.178], [8.951, 3.384, 17.046], [4.719, 2.858, 12.635], [4.193, 2.642, 15.407], [1.23, 5.63, 14.7], [8.71, 6.695, 18.461], [5.114, 9.169, 13.54], [2.246, 7.103, 18.792]]}, "structure_after_r2SCAN": {"cell_angstrom": [10.5, 10.5, 28.0], "elements": "Si O O O O Si Si O O O Si O Si O O Si Si O Si Si O O O O O O O Si O O Si O O O O O O O Si O Si Si O O Si O Si O O O O Si O O O O Si O O O Si O O Si O O Si O O Si Si Si O O O O Hf O O Hf Hf O O O O O Hf O O O O O Hf O O O Hf O O O O O O Hf O O Hf Hf Hf O O O O O Hf O O Hf Hf Hf O O Hf O O Hf O O O O Hf Hf O O Hf O Hf O Hf Hf O Hf Hf O O O O O O Li Sn Sn Li", "tags": "111110100100100011010101010011010011110010011010100100100001111001011011112111211211121112121122212211112122121221111112222221212122112222122222111111111", "positions_angstrom": [[7.348, 7.374, 14.604], [0.369, 1.772, 11.481], [1.088, 9.796, 12.515], [9.215, 8.598, 17.317], [0.079, 2.874, 18.432], [1.683, 9.349, 6.188], [9.214, 6.758, 9.859], [3.358, 4.165, 8.784], [4.925, 0.256, 5.946], [8.508, 7.934, 10.689], [9.61, 0.079, 6.372], [5.833, 0.377, 8.413], [4.948, 3.74, 13.779], [0.012, 7.313, 9.064], [5.95, 8.423, 5.616], [5.747, 9.278, 8.682], [7.651, 2.044, 10.224], [0.782, 4.572, 12.763], [7.364, 8.308, 6.46], [4.644, 1.809, 11.418], [2.105, 6.207, 8.032], [9.425, 2.659, 13.376], [8.967, 1.576, 6.194], [7.827, 6.326, 15.8], [4.511, 8.769, 7.737], [6.226, 6.76, 11.322], [7.072, 8.589, 8.044], [4.584, 9.181, 6.143], [8.47, 3.253, 11.012], [2.494, 5.714, 15.822], [1.116, 0.447, 8.493], [-0.069, 8.899, 14.591], [8.209, 4.13, 6.885], [3.106, 8.949, 5.465], [8.13, 7.036, 13.219], [0.484, 7.207, 12.306], [6.089, 1.932, 10.571], [5.272, 8.815, 10.134], [8.014, 2.541, 7.117], [8.266, 6.064, 8.785], [7.447, 7.712, 11.881], [0.682, 6.831, 7.66], [0.907, 7.991, 6.582], [2.762, 1.106, 12.151], [4.796, 7.415, 10.877], [1.533, 2.036, 8.478], [9.327, 2.124, 11.84], [8.243, 2.182, 8.688], [1.659, 5.339, 10.562], [2.145, 10.183, 7.5], [6.48, 2.259, 6.709], [1.393, 0.521, 11.492], [10.131, 0.107, 7.93], [10.202, 5.732, 7.004], [8.451, 0.9, 11.16], [7.892, 6.78, 6.291], [8.597, 5.654, 7.235], [3.987, 2.076, 7.518], [8.492, 9.428, 6.053], [9.64, 5.602, 10.901], [0.54, 5.711, 11.66], [3.887, 6.448, 9.979], [6.453, 3.828, 14.378], [5.31, 1.259, 7.15], [0.48, 10.253, 5.494], [3.652, 1.936, 10.095], [3.064, 2.584, 8.716], [1.392, 10.403, 9.996], [4.058, 7.999, 12.236], [2.675, 5.5, 9.351], [0.865, 8.426, 13.348], [0.276, 3.454, 13.844], [3.441, 0.322, 18.473], [7.116, 5.499, 18.386], [1.817, 9.483, 20.339], [5.053, 0.824, 12.784], [0.161, 9.707, 16.436], [7.469, 8.906, 15.082], [8.815, 9.483, 20.338], [3.044, 1.261, 14.206], [5.299, 1.451, 18.081], [3.567, 9.157, 22.152], [4.183, 5.138, 13.708], [3.59, 5.478, 18.452], [0.156, 0.379, 18.336], [1.812, 1.511, 20.138], [3.445, 9.4, 16.896], [-0.041, 4.503, 15.044], [5.27, 5.295, 16.437], [5.316, 4.232, 20.338], [7.203, 0.483, 18.555], [8.817, 4.235, 20.341], [5.102, 6.876, 18.003], [3.812, 9.854, 14.599], [3.566, 1.464, 22.092], [0.065, 6.716, 22.102], [3.568, 10.596, 20.621], [6.622, 2.739, 17.378], [7.066, 6.715, 22.097], [1.817, 4.235, 20.336], [5.762, 7.419, 14.136], [3.816, 8.268, 18.526], [5.416, 10.468, 16.723], [7.335, 9.706, 16.863], [0.069, 3.905, 22.151], [1.407, 2.349, 14.145], [5.316, 8.011, 21.728], [0.065, 10.598, 20.622], [8.823, 1.844, 18.003], [7.065, 3.905, 22.153], [10.294, 5.901, 18.203], [0.065, 9.159, 22.151], [8.814, 1.511, 20.141], [1.61, 8.549, 17.002], [7.038, 4.359, 16.197], [8.86, 0.572, 16.464], [3.767, 2.728, 18.03], [3.537, 4.325, 16.784], [0.141, 4.336, 17.014], [8.815, 8.011, 21.728], [8.817, 6.762, 20.144], [3.567, 6.715, 22.1], [5.315, 2.76, 21.727], [5.314, 1.51, 20.141], [0.066, 1.465, 22.094], [1.833, 1.694, 18.014], [7.064, 9.156, 22.152], [2.012, 0.546, 16.194], [5.314, 6.758, 20.144], [4.438, 7.749, 16.247], [8.816, 2.76, 21.727], [1.815, 8.012, 21.731], [1.786, 3.265, 16.708], [6.82, 8.097, 17.991], [0.066, 5.35, 20.628], [5.317, 9.482, 20.335], [3.567, 5.349, 20.626], [7.067, 1.464, 22.098], [3.797, 6.815, 14.581], [7.067, 5.347, 20.626], [1.815, 6.762, 20.147], [1.816, 2.76, 21.723], [7.067, 10.598, 20.624], [3.566, 3.906, 22.151], [6.919, 9.186, 12.29], [2.093, 7.664, 14.088], [8.834, 3.556, 16.812], [4.613, 3.146, 12.323], [4.138, 2.803, 14.931], [1.096, 6.018, 14.618], [8.519, 6.908, 18.053], [5.228, 9.37, 13.216], [2.091, 7.309, 18.39]]}, "run_times": ["melt and quench of 2 cells with the learned potential PET-MAD, 64 runs (153 atoms): 2,410 to 6,810 s each on 4 vCPUs (AMD EPYC, Intel Xeon).", "r²SCAN relaxation, 128 runs (153 atoms): 100 to 807 s each on 16 vCPUs (AMD EPYC, Intel Xeon).", "HSE06 single point, 4 runs (153 atoms): 536 to 932 s each on 16 vCPUs (AMD EPYC, Intel Xeon)."]}